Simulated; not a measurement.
{"formula": "Ta3Ni2Pt3", "space_group": "Immm", "property": "electric field gradients and quadrupole couplings", "method": {"name": "r²SCAN", "program": "our DFT code", "known_error": "These runs use's own PAW data, which differ from the ground state's."}, "notes": ["The gradients are for atoms at rest. Vzz is the tensor's principal value of largest size. A coupling is the size of eQVzz/h, for the isotope's tabulated quadrupole moment Q (Stone, IAEA, INDC(NDS)-0833, 2021). A site's number counts its element's sites in the structure's order.", "Spin–orbit coupling is left out, which can move the gradients at and beside Ta and Pt. In our tests it moved some heavy elements' by next to nothing, and Bi's in Bi₂Se₃ by over half."], "caution": "Some of these results are doubtful; see the notes after them.", "values": {"sites": {"Ta1": {"Vzz_1e21_V_per_m2": 5.6, "asymmetry": 0.1, "isotope": "181Ta", "quadrupole_coupling_size_MHz": 429, "highest_NQR_line_MHz": 91.8}, "Ta2": {"Vzz_1e21_V_per_m2": 5.57, "asymmetry": 0.83, "isotope": "181Ta", "quadrupole_coupling_size_MHz": 427, "highest_NQR_line_MHz": 84.8}, "Ni": {"Vzz_1e21_V_per_m2": -2.21, "asymmetry": 0.67, "isotope": "61Ni", "quadrupole_coupling_size_MHz": 8.64, "highest_NQR_line_MHz": 4.64}, "Pt1": {"Vzz_1e21_V_per_m2": -9.34, "asymmetry": 0.66, "Vzz_axis": "along b"}, "Pt2": {"Vzz_1e21_V_per_m2": -0.62, "asymmetry": 0.86, "Vzz_axis": "along a"}}}, "structure": {"cell": {"a": 3.931, "b": 3.964, "c": 15.177}, "sites": [["Ta", "2a", 0, 0, 0], ["Ta", "4j", 0.5, 0, 0.1391], ["Ni", "4i", 0, 0, 0.2505], ["Pt", "2c", 0.5, 0.5, 0], ["Pt", "4j", 0.5, 0, 0.3692]], "relaxed_in": "r²SCAN", "starting_structure": "a calculated one from the Alexandria database"}, "ground_state": {"method": "r²SCAN", "program": "our DFT code", "energy_above_hull_meV_per_atom": 85, "magnetic_order": "none"}, "notes_on_the_results": {"notes": ["By Löwdin's projections in our DFT code, Pt1's d orbitals hold 8.83 electrons, and dxy + dx²−y² − (dxz + dyz)/2 − dz² is +0.05, with z along the axis of Vzz; Pt2's d orbitals hold 8.87 electrons, and dxy + dx²−y² − (dxz + dyz)/2 − dz² is −0.02, with z along the axis of Vzz. These counts move charge from anions to cations, so they compare only between sites with like neighbours, and to about 0.03 electron. A positive imbalance makes Vzz more positive, but uneven p orbitals, which aren't counted, often outweigh it.", "The gradient at Pt1 and Pt2 is what is left of large parts that cancel.", "The gradient at Ni is less sure than the known error says. In our repeats of gradients over 0.3 × 10²¹ V/m² that passed our other checks, our DFT code's and VASP's sizes differed by over a quarter at 17 of 48 sites of Ni, against 4% of the sites of most other elements.", "At Ta1, Ta2 and Ni, a coarser mesh of k-points may change the gradient by up to a quarter, or by 0.04 × 10²¹ V/m² where it is small.", "We haven't compared a gradient at Pt1 and Pt2 with measurement, so the known error doesn't cover it.", "Where the asymmetry is near 1, Vzz's sign and axis say little."]}, "run_times": {"this_property": ["Our DFT code, r²SCAN single point with electric field gradients (8 atoms, 3,456 k-points): 2.6 min on 4 vCPUs (Intel Xeon).", "Our DFT code, r²SCAN single point with electric field gradients on a coarser k-mesh as a check (8 atoms, 1,728 k-points): 83 s on 4 vCPUs (Intel Xeon).", "Our DFT code, r²SCAN single point (8 atoms, 800 k-points): 22 s on 4 vCPUs (AMD EPYC).", "Together these used 18 vCPU-minutes."]}}